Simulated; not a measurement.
{"formula": "Li3LaBi2S6", "space_group": "C2/m", "property": "electric field gradients and quadrupole couplings", "method": {"name": "r²SCAN", "program": "dft", "known_error": "In our tests on 74 crystals, 83 quadrupole couplings of various elements lay typically 10% from the measured ones, and within 25% four times in five, though small ones can be far off."}, "notes": ["The gradients are for atoms at rest. Vzz is the tensor's principal value of largest size. A coupling is the size of eQVzz/h, for the isotope's tabulated quadrupole moment Q (Stone, IAEA, INDC(NDS)-0833, 2021, and for Bi arXiv:2503.19488). A site's number counts its element's sites in the structure's order. The gradients are calculated with harder PAW data than usual, which can change the gradients at elements other than Bi by about a tenth.", "Spin–orbit coupling is left out, which can move the gradients at and beside Bi. In our tests it moved some heavy elements' by next to nothing, and Bi's in Bi₂Se₃ by over half.", "The remaining notes are on the crystal's structure and ground state.", "Without spin–orbit coupling, the gap in r²SCAN of a compound of Pb, Bi or Po can be far wider than the real one, as it is in PbTe and Bi₂Te₃.", "With spin–orbit coupling a gap in r²SCAN is usually too narrow, so it needn't be nearer the real one than the gap without."], "structure": {"cell": {"a": 6.966, "b": 12.155, "c": 6.679, "beta": 109.39}, "sites": [["Li", "2a", 0, 0, 0], ["Li", "4g", 0, 0.311, 0], ["La", "2d", 0, 0.5, 0.5], ["Bi", "4h", 0, 0.1646, 0.5], ["S", "4i", 0.2397, 0, 0.7581], ["S", "8j", 0.2472, 0.1693, 0.2403]], "relaxed_in": "r²SCAN", "starting_structure": "a calculated one from the Alexandria database"}, "values": {"sites": {"Li1": {"Vzz_1e21_V_per_m2": -0.065, "asymmetry": 0.45, "isotope": "7Li", "quadrupole_coupling_size_MHz": 0.063, "highest_NQR_line_MHz": 0.033}, "Li2": {"Vzz_1e21_V_per_m2": -0.028, "asymmetry": 0.64, "isotope": "7Li", "quadrupole_coupling_size_MHz": 0.027, "highest_NQR_line_MHz": 0.014}, "La": {"Vzz_1e21_V_per_m2": 1.64, "asymmetry": 0.0, "isotope": "139La", "quadrupole_coupling_size_MHz": 8.18, "highest_NQR_line_MHz": 1.75}, "Bi": {"Vzz_1e21_V_per_m2": 2.12, "asymmetry": 0.41, "Vzz_axis": "along c", "isotope": "209Bi", "quadrupole_coupling_size_MHz": 21.7, "highest_NQR_line_MHz": 3.56}, "S1": {"Vzz_1e21_V_per_m2": -6.66, "asymmetry": 0.04, "isotope": "33S", "quadrupole_coupling_size_MHz": 11.2, "highest_NQR_line_MHz": 5.59}, "S2": {"Vzz_1e21_V_per_m2": -6.02, "asymmetry": 0.11, "isotope": "33S", "quadrupole_coupling_size_MHz": 10.1, "highest_NQR_line_MHz": 5.07}}}, "ground_state": {"method": "r²SCAN", "program": "dft", "energy_above_hull_meV_per_atom": 19, "magnetic_order": "none"}, "notes_on_the_results": {"notes": ["By Löwdin's projections, Bi's p orbital along the axis of Vzz holds 0.71 electrons, and the two across it 0.72 each on average. These counts move charge from anions to cations, so they compare only between sites with like neighbours, and to about 0.03 electron. In our tests an imbalance of under 0.2 electron followed the gradient poorly."]}, "run_times": {"this_property": ["r²SCAN single point with electric field gradients (12 atoms, 135 k-points, 800 eV cutoff): 37 s on 4 vCPUs (AMD EPYC).", "r²SCAN single point (12 atoms, 135 k-points): 16 s on 4 vCPUs (AMD EPYC).", "Together these used 3.5 vCPU-minutes."]}}